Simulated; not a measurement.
{"formula": "Ca3Ni6PtB2", "space_group": "R-3m", "property": "optical response and colour of a metal", "method": {"name": "r²SCAN", "program": "dft", "known_error": "In our tests on 21 metals, its reflectance near 633 nm missed the measured one by 4 percentage points in the median, but by 19 to 28 in copper, TiN and AuAl₂, and in an earlier test by 38 in VN."}, "notes": ["The spectrum is that of independent particles, without local fields or spin–orbit coupling. The free electrons' damping isn't calculated, but taken as 0.1 eV. The transitions between bands are smeared by 0.1 eV, and their lifetimes, which would smooth peaks and dips, are left out.", "A reflectance is a flat surface's at normal incidence, and the colour is that of its mirror reflection in daylight. They and ε are means over polarisations. The film is free-standing and has that mean ε, and the sunlight is AM1.5G. The sphere is far smaller than the wavelength, and a value for a range is a mean over photon energy.", "The lowest plasmon is taken as the first energy at which ε₁ rises through zero with an ε₂ under 2, or under 5 if that zero is sharp. The strongest peak of energy loss can lie far higher. Over 8 eV ε₁ often grazes zero, so the plasmon can be many eV wide, and another zero could have counted. Its energy hasn't been tested against measurement."], "values": {"unscreened_plasma_energy_of_free_electrons_eV": 2.26, "least_unscreened_plasma_energy_over_polarisations_eV": 1.88, "polarisation_of_plasmon_and_onset": "along c", "lowest_plasmon_eV": 9.51, "interband_onset_eV": null, "reflectance_percent": {"450 nm": 50, "550 nm": 54, "633 nm": 58, "650 nm": 60}, "permittivity_at_633_nm": {"ε1": -5.9, "ε2": 16}, "interband_ε2": {"0.5 eV": 74, "0.75 eV": 73, "1 eV": 44, "1.25 eV": 35, "1.5 eV": 26, "2 eV": 15, "3 eV": 8.7, "5 eV": 6.6}, "plasmonic_quality_−ε1/ε2_at_633_nm": 0.37, "colour_CIELAB": {"L*": 79, "a*": 1, "b*": 4, "C*": 5}, "sunlight_absorbed_by_an_opaque_piece_percent": 40, "daylight_through_a_10_nm_film_percent": 30, "width_of_hyperbolic_range_eV": 0.0, "absorption_of_a_small_sphere_in_water_um2_per_um3": {"400 to 700 nm": 22, "700 to 1350 nm": 4.9}, "mean_interband_ε2_from_800_to_2500_nm": 49}, "structure": {"cell": {"a": 5.123, "c": 21.535}, "sites": [["Ca", "3a", 0, 0, 0], ["Ca", "6c", 0, 0, 0.1445], ["Ni", "18h", 0.1629, 0.8371, 0.3959], ["Pt", "3b", 0, 0, 0.5], ["B", "6c", 0, 0, 0.3305]], "relaxed_in": "r²SCAN", "starting_structure": "a calculated one from the Open Quantum Materials Database"}, "ground_state": {"method": "r²SCAN", "program": "dft", "energy_above_hull_meV_per_atom": 0, "magnetic_order": "none"}, "notes_on_the_results": {"notes": ["The free electrons' plasma energy is 2.26 eV (1.9 across c and 2.9 along c). The plasmon is given for light polarised along c, where the crystal conducts best. That polarisation's ε₁ first rises through zero at 0.22 eV, but with an ε₂ of 182 that is too damped to count as a plasmon. The lowest zero that is sharp, or has little loss, is the plasmon at 9.51 eV.", "For light polarised along c, the ε₂ of the transitions between bands is already over 1 at 0.3 eV, the lowest energy that is looked at, so no onset is given. A clear window, in which it stays under 1 just above the plasmon, is looked for only where the plasmon lies under 5 eV.", "At 633 nm, depending on the polarisation, it reflects 56% across c and 63% along c, a contrast of 7 points.", "The absorption of a small sphere of it in water has no strong, clear peak between 0.5 and 5 eV, but rises to 76 μm² per μm³ by 5 eV. The sphere's plasmon needs ε₁ near −3.5 and a small ε₂.", "From 3.36 eV to 4.70 eV, ε₁ is negative for one polarisation and positive for another, and that is the widest of several such stretches. But to count as hyperbolic it has to be larger in size than ε₂ in both, and no such range is 0.05 eV wide. Within that stretch it comes nearest at 4.20 eV, where ε is 1.9 + 7.3i across c and −2.5 + 7.2i along c."]}, "run_times": {"this_property": ["r²SCAN single point with independent-particle optics (12 atoms, 392 k-points, 184 bands, k·p interpolation between the k-points): 2.6 min on 4 vCPUs (AMD EPYC)."]}}